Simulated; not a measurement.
{"formula": "La2Bi4O9", "space_group": "P-3c1", "property": "electronic permittivity and Born charges", "method": {"name": "HSE06 perturbation theory, with the ions held, on the structure from r²SCAN", "program": "dft", "known_error": "In our tests of HSE06 on 19 crystals without moments, the electronic permittivity was typically 2% from the measured one, and at worst 35% too low."}, "notes": ["The indices and the reflectance, at normal incidence, hold well below the gap and above the vibrations, and the polarisability is by Clausius and Mossotti's relation. A single permittivity is a mean over directions, and the single index and the reflectance follow from the mean electronic permittivity. The principal indices are listed lowest first, and the birefringence is their spread.", "Tensors have x along a and y in the plane of a and b, and a Born tensor is that of the atom at its site's listed position, with a row for each direction of the field. An element's sites are numbered in the structure's order.", "The values leave out spin–orbit coupling.", "The remaining notes are on the crystal's structure and ground state.", "With spin–orbit coupling a gap in r²SCAN is usually too narrow, so it needn't be nearer the real one than the gap without."], "caution": "Some of these results are doubtful; see the notes after them.", "values": {"electronic_permittivity": 5.17, "refractive_index": 2.27, "principal_refractive_indices": [2.249, 2.286, 2.286], "birefringence": 0.037, "reflectance_below_the_gap": 0.151, "electronic_polarisability_Å3_per_formula_unit": 34.9, "electronic_permittivity_tensor": [[5.23, 0, 0], [0, 5.23, 0], [0, 0, 5.06]], "born_charges_e": [{"site": "La", "mean": 4.45, "tensor": [[4.68, 0.34, 0], [-0.34, 4.68, 0], [0, 0, 3.98]]}, {"site": "Bi1", "mean": 4.13, "tensor": [[4.35, -0.3, 0], [0.3, 4.35, 0], [0, 0, 3.68]]}, {"site": "Bi2", "mean": 4.49, "tensor": [[4.41, -0.03, 0], [0.03, 4.41, 0], [0, 0, 4.65]]}, {"site": "O1", "mean": -2.92, "tensor": [[-3.19, 0, 0], [0, -3.03, 0.88], [0, 1.23, -2.53]]}, {"site": "O2", "mean": -2.9, "tensor": [[-2.51, -0.57, 0.41], [-0.48, -3.34, -0.49], [0.62, -0.26, -2.84]]}]}, "structure": {"cell": {"a": 6.259, "c": 14.813}, "sites": [["La", "4c", 0, 0, 0.1339], ["Bi", "4d", "1/3", "2/3", 0.0263], ["Bi", "4d", "1/3", "2/3", 0.3062], ["O", "6f", 0.2822, 0, 0.25], ["O", "12g", 0.0901, 0.3944, 0.9251]], "relaxed_in": "r²SCAN", "starting_structure": "a calculated one from the Alexandria database"}, "ground_state": {"method": "r²SCAN", "program": "dft", "energy_above_hull_meV_per_atom": 111, "magnetic_order": "none"}, "notes_on_the_results": {"notes": ["The structure's stability wasn't tested in HSE06. In r²SCAN a vibration at Γ is imaginary, at 35i cm⁻¹.", "The remaining notes are on the crystal's structure and ground state.", "Another structure of this formula, one from the Materials Project in space group C2, lies 53 meV per atom below the crystal.", "The ground state's band edges weren't searched for again with spin–orbit coupling, so its gap with that may be too wide.", "Without spin–orbit coupling, a wide gap in r²SCAN of an oxide of Bi is typically within about 10% of the measured edge of absorption."]}, "run_times": {"this_property": ["HSE06 single point (30 atoms, 9 k-points): 24 s on 16 vCPUs (AMD EPYC).", "HSE06 DFPT permittivity and Born charges with their ground state (30 atoms, 9 k-points, further k-points of its own for the field's response): 83 s on 32 vCPUs (Intel Xeon).", "Together these used 51 vCPU-minutes."]}}